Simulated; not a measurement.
{"formula": "Fe2B2O5", "space_group": "P-1", "property": "dielectric response", "method": {"name": "r²SCAN+U (U = 2.5 eV on Fe) finite displacements for the vibrations and the Born charges, by forces and Berry phases, and HSE06 perturbation theory for the electronic permittivity, at 0 K, in its magnetic order", "program": "dft", "known_error": "In our tests of this method on magnetic insulators in which HSE06 gave a value, most of them with a U, the electronic permittivity was typically 5% from the measured one (12 crystals, whose mean errors reached 10%), and the static one typically 7% (15, many measured at room temperature, whose mean errors reached 21%)."}, "notes": ["Perturbation theory here doesn't take r²SCAN with spin, so the electronic permittivity is HSE06's, on the same structure.", "The indices and the reflectance, at normal incidence, hold well below the gap and above the vibrations, and the polarisability is by Clausius and Mossotti's relation. A single permittivity is a mean over directions, and the single index and the reflectance follow from the mean electronic permittivity. The principal indices are listed lowest first, and the birefringence is their spread.", "Tensors have x along a and y in the plane of a and b, and a Born tensor is that of the atom at its site's listed position, with a row for each direction of the field. An element's sites are numbered in the structure's order.", "The listed frequencies are harmonic, at Γ and transverse, with each degenerate set given once. Stability away from Γ wasn't calculated.", "The remaining notes are on the crystal's structure and ground state.", "In our tests on oxides, the gap in r²SCAN with a U missed measured ones by 0.5 eV on average, and was about as often too wide as too narrow.", "r²SCAN+U can choose the wrong magnetic order, or give one to a crystal that really has none."], "caution": "The crystal's structure or ground state is in some doubt; see the notes after the results.", "structure": {"cell": {"a": 3.265, "b": 6.134, "c": 9.395, "alpha": 104.11, "beta": 90.67, "gamma": 91.83}, "sites": [["Fe", "2i", 0.2373, 0.3636, 0.101], ["Fe", "2i", 0.2652, 0.7908, 0.6373], ["B", "2i", 0.3038, 0.3204, 0.6454], ["B", "2i", 0.3349, 0.8748, 0.1692], ["O", "2i", 0.2139, 0.0866, 0.1792], ["O", "2i", 0.2355, 0.2728, 0.4994], ["O", "2i", 0.2556, 0.5255, 0.7387], ["O", "2i", 0.262, 0.6904, 0.0571], ["O", "2i", 0.4408, 0.1419, 0.7032]], "relaxed_in": "r²SCAN+U (U = 2.5 eV on Fe)", "starting_structure": "a calculated one from the Materials Project"}, "values": {"static_permittivity": 8.66, "electronic_permittivity": 3.22, "ionic_permittivity": 5.44, "refractive_index": 1.8, "principal_refractive_indices": [1.727, 1.816, 1.84], "birefringence": 0.113, "reflectance_below_the_gap": 0.081, "electronic_polarisability_Å3_per_formula_unit": 9.26, "static_permittivity_tensor": [[8.82, -1.45, 0.32], [-1.45, 9.02, 0.15], [0.32, 0.15, 8.15]], "electronic_permittivity_tensor": [[3.05, -0.11, 0.07], [-0.11, 3.28, 0.07], [0.07, 0.07, 3.33]], "born_charges_e": [{"site": "Fe1", "mean": 2.33, "tensor": [[2.25, 0, 0.07], [0.03, 2.49, -0.31], [-0.01, -0.27, 2.26]]}, {"site": "Fe2", "mean": 2.33, "tensor": [[2.43, 0.03, 0.04], [-0.04, 2.33, 0.1], [0.08, 0.04, 2.24]]}, {"site": "B1", "mean": 2.3, "tensor": [[0.98, -0.65, 0.2], [-0.6, 2.82, 0.22], [0.27, -0.01, 3.11]]}, {"site": "B2", "mean": 2.34, "tensor": [[1.46, -0.49, 0.63], [-0.59, 2.99, 0.47], [0.58, 0.69, 2.58]]}, {"site": "O1", "mean": -1.88, "tensor": [[-1.44, 0.32, -0.01], [0.35, -2.76, -0.04], [-0.03, -0.09, -1.44]]}, {"site": "O2", "mean": -1.84, "tensor": [[-1.64, 0.06, -0.21], [0.18, -1.2, -0.09], [-0.18, -0.03, -2.66]]}, {"site": "O3", "mean": -1.88, "tensor": [[-1.33, 0.28, 0.08], [0.18, -2.28, -0.4], [0.08, -0.33, -2.01]]}, {"site": "O4", "mean": -1.86, "tensor": [[-1.43, -0.07, -0.17], [-0.03, -1.99, -0.5], [-0.12, -0.5, -2.16]]}, {"site": "O5", "mean": -1.86, "tensor": [[-1.28, 0.5, -0.63], [0.51, -2.39, 0.55], [-0.67, 0.49, -1.92]]}], "infrared_active_frequencies_cm-1": [91, 152, 161, 179, 216, 238, 262, 274, 290, 308, 332, 379, 443, 517, 592, 660, 690, 702, 816, 1016, 1130, 1257, 1379, 1460], "permittivity_that_each_adds": [0.51, 0.88, 0.05, 0.42, 0.0, 0.55, 0.06, 0.64, 0.5, 0.48, 0.21, 0.14, 0.02, 0.01, 0.11, 0.16, 0.01, 0.04, 0.01, 0.04, 0.27, 0.06, 0.24, 0.04], "other_optical_frequencies_cm-1": [90, 101, 125, 136, 149, 177, 182, 231, 242, 255, 290, 303, 304, 334, 372, 452, 519, 606, 671, 692, 697, 824, 1023, 1156, 1264, 1377, 1429], "highest_polar_longitudinal_frequency_cm-1": 1547}, "ground_state": {"method": "r²SCAN+U", "program": "dft", "energy_above_hull_meV_per_atom": 8, "magnetic_order": "antiferromagnetic"}, "notes_on_the_results": {"notes": ["Of the 5.44 that the ions add to the mean permittivity, 0.88 comes from the vibration at 152 cm⁻¹ (kinetic energy 62% O and 31% Fe), 0.64 from that at 274 cm⁻¹ (72% O and 25% Fe) and 0.55 from that at 238 cm⁻¹ (77% O and 19% Fe). The lowest vibration that adds 0.1 or more is at 91 cm⁻¹ (70% Fe and 28% O), and adds 0.51. The polar vibrations' mean frequency, weighted by what each adds and taken over inverse squares, is 191 cm⁻¹.", "The lowest optical vibration's kinetic energy is 71% Fe and 28% O, and the highest one's 71% B and 29% O.", "The structure's symmetry forbids piezoelectricity.", "For comparison, the crystal was relaxed again and calculated wholly in PBEsol, with a U of 3.5 eV on Fe. Its volume there is 0.7% smaller. That gives a mean electronic permittivity of 3.64 and a static one of 9.39, with the lowest vibration at 86 cm⁻¹. That relaxation, and any run in PBEsol with phonons or Berry phases, count in this record's times, but not in its values.", "The remaining notes are on the crystal's structure and ground state.", "The lowest calculated mixture of competing phases rests on the fitted energy of Fe, with which that metal's compounds are usually off by 0.1 eV for each of its atoms, and seldom by over 0.3. Alloys and other metal-rich compounds of Fe are left out in r²SCAN+U, and one of them might lower the mixture."]}, "run_times": {"this_property": ["r²SCAN+U finite-difference Γ-point phonons with their ground state (36 atoms, 32 k-points, spin-polarised): 2.3 h on 16 vCPUs (AMD EPYC).", "r²SCAN+U single point with Berry-phase polarisation, 55 runs (36 atoms, 42 k-points, spin-polarised): 2.0 to 7.0 min each on 16 vCPUs, summing to 3.7 h.", "HSE06 single point (36 atoms, 12 k-points, spin-polarised): 13 min on 16 vCPUs (AMD EPYC).", "HSE06 DFPT permittivity and Born charges with their ground state (36 atoms, 12 k-points, spin-polarised): 36 min on 32 vCPUs (AMD EPYC).", "PBEsol+U single point, 3 runs (36 atoms, spin-polarised): from 12 s (32 k-points) to 45 s (120 k-points) on 16 vCPUs (AMD EPYC), summing to 71 s.", "PBEsol+U search for the lowest filling of the orbitals (36 atoms, 12 k-points, spin-polarised, light settings): 2.6 min on 4 vCPUs (AMD EPYC).", "PBEsol+U relaxation (36 atoms, 32 k-points, spin-polarised, 6 steps): 25 s on 16 vCPUs (AMD EPYC).", "PBEsol+U single point with band energies, 2 runs (36 atoms, 120 k-points, spin-polarised): 54 s (bands at 85 k-points) and 74 s (bands at 39 k-points) on 16 vCPUs (AMD EPYC).", "PBEsol+U DFPT Γ-point phonons, permittivity and Born charges with their ground state (36 atoms, 60 k-points, spin-polarised): 4.7 h on 16 vCPUs (AMD EPYC).", "Together these used 194 vCPU-hours."]}}